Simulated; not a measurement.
{"material": "amorphous Ge₄₅As₁₇Se₃₈", "nominal_atomic_percent": {"As": 17.0, "Ge": 45.0, "Se": 38.0}, "how_its_cells_were_made": "A learned potential (a NEP) cooled 6 melts of about 100 atoms (starting temperature 1200 K) at 0.7 K/ps, under 0.3 GPa, and another, PET-MAD, annealed them. VASP, in r²SCAN+rVV10 without spin, then relaxed each glass's atoms and volume at 0 K. The melts were cooled under a load, which was chosen to bring six trial glasses near their measured densities. So fast a quench leaves more disorder than a real glass has, and the composition may really crystallise or unmix.", "cell": "Number 5 of 6. One cell's values scatter about the glass's.", "atoms_in_the_cell": {"As": 16, "Ge": 44, "Se": 37}, "structure": {"method": "A learned potential's quench, last relaxed in r²SCAN+rVV10 by our DFT code.", "cubic_cell_side_angstrom": 13.651, "positions_angstrom": {"As": [[2.6, 2.44, 6.26], [10.4, 4.73, 1.43], [5.43, 3.32, 1.84], [0.44, 6.77, 2.0], [0.71, 6.37, 13.22], [4.13, 12.97, 5.63], [4.44, 1.07, 7.38], [9.61, 10.86, 10.48], [4.99, 10.83, 12.54], [4.78, 0.82, 11.47], [3.27, 1.2, 4.2], [0.78, 0.88, 7.06], [6.84, 5.32, 2.34], [7.22, 2.29, 0.51], [1.43, 2.46, 12.65], [8.08, 5.04, 4.42]], "Ge": [[10.39, 0.13, 1.08], [1.74, 12.5, 6.06], [9.5, 3.42, 3.31], [11.18, 2.59, 4.86], [6.27, 13.57, 13.35], [10.44, 11.29, 1.22], [6.35, 12.32, 8.82], [11.86, 12.11, 10.34], [8.61, 0.1, 5.56], [7.16, 7.57, 11.69], [6.29, 3.91, 5.86], [5.39, 7.22, 3.26], [12.94, 10.62, 4.07], [4.55, 12.21, 10.56], [1.45, 5.89, 9.88], [5.18, 9.22, 1.71], [2.98, 0.54, 13.1], [2.11, 2.52, 10.27], [13.59, 4.32, 2.3], [5.52, 2.28, 4.08], [7.76, 8.06, 7.78], [9.46, 5.28, 9.78], [8.22, 4.59, 0.35], [2.48, 0.56, 8.77], [13.23, 9.89, 8.28], [4.95, 7.37, 6.31], [10.6, 9.88, 4.71], [12.15, 3.14, 0.56], [9.84, 9.91, 12.84], [8.62, 1.39, 2.25], [6.75, 5.18, 12.1], [2.45, 8.11, 12.89], [12.55, 1.26, 12.35], [1.63, 10.17, 6.92], [9.9, 10.18, 7.22], [2.74, 10.52, 13.56], [10.22, 2.9, 7.13], [3.3, 8.48, 7.8], [2.5, 4.6, 13.54], [4.57, 3.78, 12.37], [13.4, 6.87, 5.93], [12.15, 2.92, 10.48], [12.0, 7.99, 1.66], [5.26, 8.98, 10.95]], "Se": [[9.0, 7.65, 10.07], [1.89, 6.41, 7.44], [4.22, 5.63, 4.76], [13.09, 9.9, 10.63], [10.85, 0.17, 4.8], [1.34, 12.42, 13.17], [13.34, 3.53, 4.65], [3.0, 8.15, 10.52], [11.83, 11.83, 7.71], [3.03, 10.23, 2.24], [0.31, 3.59, 9.0], [9.09, 10.91, 3.14], [7.0, 0.24, 3.66], [6.73, 8.32, 4.97], [12.75, 10.37, 1.61], [10.69, 1.66, 9.07], [8.07, 12.68, 10.57], [11.37, 8.04, 12.99], [4.37, 0.17, 1.32], [7.82, 8.86, 13.59], [0.9, 8.96, 4.89], [10.79, 7.67, 3.73], [4.51, 7.33, 0.16], [12.03, 7.94, 7.68], [11.32, 5.06, 11.2], [7.97, 1.95, 6.94], [0.62, 12.57, 3.93], [7.66, 3.87, 10.3], [9.99, 1.04, 12.6], [10.02, 5.23, 7.46], [2.29, 3.89, 2.19], [3.64, 4.38, 10.02], [12.38, 1.11, 1.95], [2.28, 12.05, 9.69], [8.02, 11.69, 6.47], [6.06, 9.82, 8.75], [6.09, 6.3, 8.15]]}}, "density": {"method": "The volume that VASP's r²SCAN+rVV10 gave after the learned potential's quench.", "known_error": "It was about 4% under the measured density in 32 chalcogenide glasses and films.", "g_per_cm3": 4.78}, "thermal_conductivity": {"method": "Calculated by the harmonic theory of Allen and Feldman, in r²SCAN+rVV10 without spin, by our plane-wave PAW DFT code. That relaxed the cell's atoms again at its volume, to 0.003 eV/Å, and found its force constants by perturbation theory, at 300 eV and Γ. They were interpolated to 4×4×4 wavevectors, with the long-ranged forces of the Born charges. A mode's diffusivity sums its couplings to the others by the heat flux, and we gave that sum's delta function a Gaussian's standard deviation of 0.47 meV, which is four spacings of the lower half of the modes. The modes have Bose–Einstein statistics, and the structure is frozen at every temperature. Anharmonicity, the long free paths of sound waves, any electrons' heat and a film's interfaces are left out.", "known_error": "It usually reads low, and it failed its check on changes. For about 35 chalcogenide glasses and films at room temperature, it gave a median of about 0.75 of the measured value, and 0.6 to 1.15 for eight in ten. Most bulk selenides read about 0.7, as did Ge₂Sb₂Te₅, the best-measured film, while one laboratory's films and two Te-rich glasses mostly read high. It followed the changes among bulk Ge–Ga–Se glasses, but among like tellurides it did worse than assuming none. Other temperatures are unchecked, and many such glasses soften or crystallise below 600 K.", "at_300_k_w_per_m_k": 0.193, "along_x_y_and_z_at_300_k_w_per_m_k": [0.184, 0.194, 0.2], "by_temperature_w_per_m_k": {"100 K": 0.169, "150 K": 0.182, "200 K": 0.188, "250 K": 0.191, "300 K": 0.193, "400 K": 0.194, "500 K": 0.195, "600 K": 0.196}}, "dielectric_response": {"method": "Perturbation theory in r²SCAN+rVV10 by our DFT code, on one shifted k-point, with the ions' part from the harmonic modes at Γ. One soft mode can dominate that part in a cell.", "known_error": "These weren't checked against measurements, and defect levels in a quenched cell's gap can inflate them. In 99 chalcogenide cells the electronic constant was a median 6% above that of a method in VASP, and the static one 9%. In this cell, the program warned that the k-points may be too few for this response.", "electronic_dielectric_constant": 12.8, "static_dielectric_constant": 19.6, "mean_born_charges_e": {"As": -0.71, "Ge": 1.85, "Se": -1.89}}, "run_times": ["r²SCAN+rVV10 relaxation, perturbation theory with a field and Allen–Feldman sums in our DFT code (97 atoms): 844 s on 16 vCPUs (AMD EPYC)."]}